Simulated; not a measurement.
{"formula": "Tc3Se4I", "space_group": "P2_1/c", "property": "point defect", "of": {"defect": "F on I's site"}, "method": {"name": "DD-RSH-CAM supercell at one k-point, with the atoms held where r²SCAN+rVV10 left them after a search in PBEsol, and corrected for its size", "program": "VASP 6.6.1, with our DFT code for the band gap and the permittivities, and pydefect 0.10.1 for the correction"}, "notes": ["Charges from +2 to −2 were calculated, in a supercell of 64 atoms whose images lie 11.3 Å apart. There, at one mean-value k-point, away from Γ, VASP relaxed 18 defect structures with PBEsol, and then, with r²SCAN+rVV10, the best at each charge that the defect held. A relaxation stops, often at its first step in the second functional, once it is predicted to gain under 4 meV more in the first or 8 meV in the second, and that gain is counted. One that runs out of steps may have up to 50 meV left. The size correction (after Kumagai and Oba) uses a static permittivity of 8.2 to 11.9 by axis.", "An electron that might trap itself beside it wasn't sought.", "The remaining notes are on the crystal's structure and ground state.", "With spin–orbit coupling a gap in r²SCAN+rVV10 is usually too narrow, so it needn't be nearer the real one than the gap without."], "caution": "Some of these results are doubtful; see the notes after them.", "values": {"stable_charges": null, "transition_levels": null}, "structure": {"cell": {"a": 6.585, "b": 12.039, "c": 11.313, "beta": 115.6}, "sites": [["Tc", "4e", 0.0355, 0.1422, 0.4492], ["Tc", "4e", 0.0412, 0.0564, 0.6606], ["Tc", "4e", 0.3027, 0.5227, 0.0614], ["Se", "4e", 0.2215, 0.7102, 0.9584], ["Se", "4e", 0.2679, 0.0662, 0.3412], ["Se", "4e", 0.2996, 0.6029, 0.2634], ["Se", "4e", 0.3679, 0.1637, 0.6675], ["I", "4e", 0.112, 0.1335, 0.9084]], "relaxed_in": "r²SCAN+rVV10", "starting_structure": "a calculated one from the Materials Project"}, "ground_state": {"method": "r²SCAN+rVV10", "program": "our DFT code", "energy_above_hull_meV_per_atom": 0, "magnetic_order": "none"}, "notes_on_the_results": {"notes": ["VASP then ran DD-RSH-CAM on two of the defect's structures and on the perfect cell, with the atoms held. Those are the states that were stable in r²SCAN or might become so, and the hybrid hasn't tested any other charge. The valence-band top is the perfect cell's highest level, moved by r²SCAN's step from its k-point to the true top, and the gap of 1.6 eV is DD-RSH-CAM's by our DFT code. These values leave out spin–orbit coupling, which narrows the ground state's gap by 0.17 eV. DD-RSH-CAM's share of exact exchange falls from 100% at short range to 10% at long range, which is the inverse of the crystal's electronic permittivity, and is half way between at 0.4 Å. Where a band edge is made of d levels whose shell isn't full, DD-RSH-CAM's gap can be far too wide: by 1 to 3 eV in the monoxides from MnO to NiO (Liu et al., 2020, J. Phys.: Condens. Matter 32, 015502). In our tests it is 0.7 eV too wide in TiO₂, whose shell is empty, and in LiCoO₂, whose cobalt has no moment, it is 6.5 eV where HSE06 gives 4.2.", "Its levels in DD-RSH-CAM aren't settled, since not every run finished soundly.", "Counting from the valence-band top, the study from r²SCAN+rVV10's energies, in HSE06's gap of 1.4 eV, has no level in the gap.", "These further numbers aren't settled. DD-RSH-CAM has only a state at a charge of 0, and so no level.", "The remaining notes are on the crystal's structure and ground state.", "The ground state's band edges weren't searched for again with spin–orbit coupling, so its gap with that may be too wide.", "At its size, the gap in r²SCAN+rVV10 is typically 20 to 40% too narrow, by our tests, and can be under half the real one."], "on_the_method": {"known_error": "This sort of defect wasn't checked systematically, but donors' levels deeper than 0.1 eV were 0.4 eV from measured ones on average, and anion vacancies' 0.2 eV."}}, "run_times": {"this_property": ["Our DFT code, r²SCAN DFPT permittivity and Born charges with their ground state (32 atoms, 36 k-points, further k-points of its own for the field's response): 6.7 min on 16 vCPUs (Intel Xeon).", "Our DFT code, RPA@r²SCAN dielectric matrix at one q-point with its ground state (32 atoms, 2 k-points, 3,374 empty bands, 100 eV screening cutoff): 9.5 min on 16 vCPUs (Intel Xeon).", "Our DFT code, DD-RSH-CAM single point (32 atoms, 12 k-points): 7.4 min on 32 vCPUs (Intel Xeon).", "Our DFT code, DD-RSH-CAM's screened stand-in single point with band energies (32 atoms, 12 k-points, bands at 1 k-point): 11 min on 32 vCPUs (Intel Xeon).", "Our DFT code, r²SCAN single point (32 atoms, 12 k-points): 40 s on 4 vCPUs (Intel Xeon).", "Our DFT code, r²SCAN single point (32 atoms, 63 k-points): 25 s on 16 vCPUs (AMD EPYC).", "Our DFT code, r²SCAN single point with band energies, 3 runs (32 atoms): from 15 s (12 k-points, bands at 11 k-points) to 35 s (12 k-points, bands at 48 k-points) on 16 vCPUs, summing to 71 s.", "Our DFT code, HSE06 single point with band energies (32 atoms, 12 k-points, bands at 1 k-point): 7.4 min on 32 vCPUs (Intel Xeon).", "Our DFT code, r²SCAN DFPT Γ-point phonons, permittivity and Born charges with their ground state (32 atoms, 36 k-points, further k-points of its own for the field's response): 15 min on 16 vCPUs (Intel Xeon).", "pydefect, finite-size charge corrections, 18 runs: 2 to 3 s each on 4 vCPUs, summing to 39 s.", "Its runs, timed or not, include those on the perfect crystal, and the semilocal search for the defect's structures."]}}